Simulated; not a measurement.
{"formula": "Y4CuO7", "space_group": "C2/m", "property": "electric field gradients and quadrupole couplings", "method": {"name": "r²SCAN", "program": "dft", "known_error": "In our tests on 74 crystals, none a known magnet or with a U, 83 quadrupole couplings lay typically 10% from the measured ones, but small ones can be far off, and in four salts with nearly degenerate d orbitals Fe's Mössbauer splittings were mostly 1.6 to 3 times too large."}, "notes": ["The gradients are for atoms at rest. Vzz is the tensor's principal value of largest size. A coupling is the size of eQVzz/h, for the isotope's tabulated quadrupole moment Q (Stone, IAEA, INDC(NDS)-0833, 2021). A site's number counts its element's sites in the structure's order.", "The gradients are those of the magnetic state, whose order, uneven filling of the orbitals or slight distortion can give a site a gradient or an asymmetry that the structure's symmetry forbids. Where it makes a site's atoms differ, the largest is given. An NQR line leaves out the hyperfine field of that order, which would split it.", "The remaining notes are on the crystal's structure and ground state.", "r²SCAN can choose the wrong magnetic order, or give one to a crystal that really has none."], "caution": "Some of these results are doubtful; see the notes after them.", "values": {"sites": {"Y1": {"Vzz_1e21_V_per_m2": 4.03, "asymmetry": 0.97}, "Y2": {"Vzz_1e21_V_per_m2": 8.7, "asymmetry": 0.92}, "Cu": {"Vzz_1e21_V_per_m2": -1.64, "asymmetry": 0.18, "Vzz_axis": "at 14° to its shortest bond (to O)", "isotope": "63Cu", "quadrupole_coupling_size_MHz": 8.73, "highest_NQR_line_MHz": 4.39}, "O1": {"Vzz_1e21_V_per_m2": 10.2, "asymmetry": 0.36, "isotope": "17O", "quadrupole_coupling_size_MHz": 6.29, "highest_NQR_line_MHz": 1.84}, "O2": {"Vzz_1e21_V_per_m2": 5.48, "asymmetry": 0.07, "isotope": "17O", "quadrupole_coupling_size_MHz": 3.39, "highest_NQR_line_MHz": 1.02}, "O3": {"Vzz_1e21_V_per_m2": 1.11, "asymmetry": 0.16, "isotope": "17O", "quadrupole_coupling_size_MHz": 0.687, "highest_NQR_line_MHz": 0.205}, "O4": {"Vzz_1e21_V_per_m2": -0.95, "asymmetry": 0.62, "isotope": "17O", "quadrupole_coupling_size_MHz": 0.591, "highest_NQR_line_MHz": 0.167}}}, "structure": {"cell": {"a": 12.511, "b": 3.842, "c": 8.905, "beta": 133.77}, "sites": [["Y", "4i", 0.2531, 0, 0.8446], ["Y", "4i", 0.4134, 0, 0.6044], ["Cu", "2a", 0, 0, 0], ["O", "2b", 0, 0.5, 0], ["O", "4i", 0.0899, 0, 0.8917], ["O", "4i", 0.2056, 0, 0.5575], ["O", "4i", 0.3664, 0, 0.3026]], "relaxed_in": "r²SCAN", "starting_structure": "a calculated one from the Alexandria database"}, "ground_state": {"method": "r²SCAN", "program": "dft", "energy_above_hull_meV_per_atom": 59, "magnetic_order": "antiferromagnetic"}, "notes_on_the_results": {"notes": ["By Löwdin's projections, Cu's d orbitals hold 9.34 electrons, and dxy + dx²−y² − (dxz + dyz)/2 − dz² is +0.20, with z along the axis of Vzz. These counts move charge from anions to cations, so they compare only between sites with like neighbours, and to about 0.03 electron. A positive imbalance makes Vzz more positive, but uneven p orbitals, which aren't counted, often outweigh it.", "Where the asymmetry is near 1, Vzz's sign and axis say little.", "The remaining notes are on the crystal's structure and ground state.", "Without a U, the gap in r²SCAN of a compound with moments on an open d shell can be several times too narrow."]}, "run_times": {"this_property": ["r²SCAN single point with electric field gradients (24 atoms, 144 k-points, spin-polarised): 40 s on 16 vCPUs (AMD EPYC).", "r²SCAN single point (24 atoms, 144 k-points, spin-polarised): 41 s on 16 vCPUs (AMD EPYC).", "Together these used 22 vCPU-minutes."]}}